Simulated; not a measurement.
{"formula": "Ni4IrPd3", "space_group": "I4/mmm", "property": "magnetocrystalline anisotropy and orbital moments", "method": {"name": "r²SCAN with spin–orbit coupling, in the projected form, by second variation, summed by tetrahedra, without the spins' canting", "program": "dft", "known_error": "On 20 ferromagnetic metals in our tests, given their measured structures and orders, it had the measured easy direction for 16 and the anisotropy constant within a factor of two for 10, but another order can reverse its sign. r²SCAN has no unique form for spins that can tilt. On 60 random magnets with small cells, in the DFT code but with smearing, older PAW data and coarser k-meshes, the spin–orbit part in its multicollinear form, which we trust less, differed from the projected form's by a median of 21%, and had the other sign for 6."}, "notes": ["Spin–orbit coupling is added to the collinear state by second variation. In r²SCAN the spin moments within atomic spheres are Ni 0.98, Ir 0.96, Pd1 0.38, Pd2 0.33 μB. The magnetic atoms are taken to be those of Ni and Ir.", "The anisotropy field is 2K/M, the magnetic hardness is √(K/μ₀M²), and the bound on the energy product is for a coercivity as large as that field.", "With so heavy an element, second variation can be a third off a self-consistent result.", "The anisotropy is for 0 K, and includes the dipolar energy. We haven't tested the orbital moments against measurements.", "An element's sites are numbered as they come in the structure.", "The remaining notes are on the crystal's structure and ground state.", "The magnetic orders were compared without spin–orbit coupling, which is strong on Ir, and can change which is lowest.", "r²SCAN can give a metal moments that are too large, or that the real one lacks, and can choose the wrong order."], "values": {"anisotropy_constant_MJ_per_m3": 11.5, "anisotropy_energy_meV_per_magnetic_atom": 1.5, "easy_axis": "c", "direction_is_clear_of_the_k_point_error": true, "anisotropy_field_T": 45, "magnetic_hardness_parameter": 5.97, "bound_on_the_energy_product_kJ_per_m3": 81, "spin_magnetisation_T": 0.64, "orbital_moments_μB": {"spins along c": {"Ni": 0.081, "Ir": 0.192, "Pd1": 0.027, "Pd2": 0.029}, "spins along a": {"Ni": 0.072, "Ir": 0.208, "Pd1": 0.028, "Pd2": 0.026}}}, "structure": {"cell": {"a": 3.824, "c": 14.068}, "sites": [["Ni", "8g", 0, 0.5, 0.1223], ["Ir", "2a", 0, 0, 0], ["Pd", "2b", 0, 0, 0.5], ["Pd", "4e", 0, 0, 0.2521]], "relaxed_in": "r²SCAN", "starting_structure": "a calculated one from the Alexandria database"}, "ground_state": {"method": "r²SCAN", "program": "dft", "energy_above_hull_meV_per_atom": 72, "magnetic_order": "ferromagnetic"}, "notes_on_the_results": {"notes": ["The easy axis is c. Spins at right angles to it, along a, cost 1.48 meV per magnetic atom more, so K = 11.52 MJ/m³, to within about 0.28 from the k-points and how they are summed.", "In meV per magnetic atom, the energy along a less that along c is made of +1.45 from spin–orbit coupling in second variation with smearing, +0.03 from removing the smearing and +0.00 from the dipolar fields between the atoms (without a sample's shape). Half the change in each element's spin–orbit energy is Ni −0.17, Ir +1.23, Pd +0.27. That splits what two elements cause together equally between them, and would add up to the first part if second order were exact.", "Orbital moments are means over a site's atoms, projected on orthogonalised (Löwdin) atomic orbitals, in second variation, and positive where parallel to the atom's spin.", "The dipolar part is summed over the spin density of the run without spin–orbit coupling. It leaves out each atom's field on itself, taking an atom to be all the points that lie nearest to it.", "In its projected form, r²SCAN sees the spin density only along the direction that is being tested, so a tilt of the spins away from that direction has no exchange field. Symmetry lets the spins cant when they lie along some of these directions. The projected form leaves out the energy of that canting, which can exceed the whole anisotropy, and reverse its sign.", "The finest k-mesh has 4,096 points. The directions' energies are summed on it by tetrahedra, which have no smearing but converge more slowly with the k-mesh. The density, the spin and orbital moments and the elements' shares have a Gaussian smearing of 0.1 eV. The PAW data and the cutoff, of 627 eV, are the defaults of the DFT code."]}, "run_times": {"this_property": ["r²SCAN single point (8 atoms, 512 k-points, spin-polarised): 40 s on 4 vCPUs (Intel Xeon).", "NumPy and SciPy, dipolar sum over the spin density: 6 s on 4 vCPUs (Intel Xeon).", "r²SCAN single point with force-theorem magnetic anisotropy, continued from the converged state, 2 runs (8 atoms, 512 k-points, spin-polarised): 93 s and 4.2 min (4,096-point k-mesh for the non-self-consistent bands) on 4 vCPUs (Intel Xeon).", "Together these used 26 vCPU-minutes."]}}